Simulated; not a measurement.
{"formula": "RuZnSn4", "space_group": "I4/mcm", "property": "relaxed structure and formation energy", "method": {"name": "r²SCAN", "program": "dft", "known_error": "On alloys and other crystals with few anions or none in our tests, it missed measured formation enthalpies by 0.05 eV per atom and volumes by 1.5% on average. Its competing phases and elements may have used any of our builds. Put on one zero, their energies agreed within 0.13 meV per atom in nine of ten, but about one magnetic run in fifty ended in another state."}, "notes": ["A learned potential took the relaxation's first steps, and DFT finished it. No distortion of lower symmetry was looked for, except any that an order of spins or orbitals brings, so the crystal may be unstable against one.", "The values with spin–orbit coupling rest on a further run, with no atom moved. All the others leave it out.", "The hull is built from a list of measured and predicted phases of these elements, in the same method. Most of those were relaxed by a learned potential and then loosely by DFT, which in a few left the potential's cell as it was.", "In our tests the cohesive energies of 22 transition metals missed by 0.4 eV per atom on average, and a compound carries its elements' errors in proportion.", "The states at the Fermi level are averaged over about 0.1 eV.", "The formation energy is relative to hcp Ru, hcp Zn and grey Sn.", "Our list of phases has no other structure of this formula, so none was compared.", "r²SCAN puts grey tin, the reference for Sn, about 0.1 eV per atom too far below white tin, the metal (against the real difference in Mehl et al., arXiv:2010.07168). So a metal's formation energy can be about 0.1 eV too high for each Sn atom, as our fit to measured intermetallics also finds, with a wide scatter. That changes its energy above the hull only where elemental Sn is a competing phase."], "structure": {"cell": {"a": 6.781, "c": 10.928}, "sites": [["Ru", "4a", 0, 0, 0.25], ["Zn", "4c", 0, 0, 0], ["Sn", "16l", 0.1552, 0.6552, 0.1372]], "relaxed_in": "r²SCAN", "before_relaxation": {"source": "a calculated one, made by putting other elements into a structure from the Materials Project or the Crystallography Open Database and relaxing it with the learned potential PET-OMat", "space_group": "I4/mcm", "cell": {"a": 6.855, "c": 11.025}, "sites": [["Ru", "4a", 0, 0, 0.25], ["Zn", "4c", 0, 0, 0], ["Sn", "16l", 0.1553, 0.6553, 0.137]]}}, "values": {"formation_energy_eV_per_atom": -0.076, "energy_above_hull_meV_per_atom": 32, "cohesive_energy_eV_per_atom": 3.54, "band_gap_eV": 0.0, "states_at_fermi_level_per_eV_per_atom": 0.24, "unenhanced_sommerfeld_coefficient_mJ_per_K2_per_mol_of_atoms": 0.56, "density_g_per_cm3": 8.48, "volume_Å3_per_atom": 20.93, "magnetic_order": "none", "formation_energy_with_spin_orbit_eV_per_atom": -0.072, "band_gap_with_spin_orbit_eV": 0.0, "states_at_fermi_level_with_spin_orbit_per_eV_per_atom": 0.24, "dimensions_of_bonding": 3, "is_polar": false, "nearest_neighbours_Å": {"Ru–Zn": 2.73, "Ru–Sn": 2.84}, "neighbours": {"Ru": "2 Zn at 2.73 Å and 8 Sn at 2.84 Å", "Zn": "2 Ru at 2.73 Å and 8 Sn at 2.97 Å", "Sn": "2 Ru at 2.84 Å, 2 Zn at 2.97 Å and 5 Sn at 2.98 to 3.24 Å"}, "lowest_mixture_of_other_formulas": [{"formula": "Ru3Sn7", "space_group": "Im-3m", "share_of_atoms": 0.463, "formation_energy_eV_per_atom": -0.166, "structure_is_from": "the Materials Project"}, {"formula": "Sn", "share_of_atoms": 0.343}, {"formula": "RuZn6", "space_group": "Fm-3m", "share_of_atoms": 0.194, "formation_energy_eV_per_atom": -0.162, "structure_is_from": "OQMD"}], "energy_above_that_mixture_meV_per_atom": 32}, "notes_on_the_results": {"notes": ["The relaxed crystal is itself among the listed phases, one built by analogy with a form of MgRuSn₄.", "No lower state came from starting with parallel spins.", "It has no gap, as the valence and conduction bands overlap, by at least 0.40 eV.", "With spin–orbit coupling it has no gap, as the valence and conduction bands overlap by at least 0.37 eV. Without it there is none, as they overlap by at least 0.40 eV. The two overlaps come from different k-points, so a change in them needn't all be the coupling's."]}, "run_times": {"relaxation_and_ground_state": ["r²SCAN single point, 5 runs (12 atoms): from 11 s (128 k-points, light settings) to 25 s (432 k-points) on 4 vCPUs (AMD EPYC), summing to 85 s.", "r²SCAN relaxation, 2 runs (12 atoms): 10 s (144 k-points, 5 steps) and 13 s (432 k-points, 4 steps) on 16 vCPUs (AMD EPYC).", "r²SCAN single point with band energies, 2 runs (12 atoms, 200 k-points): 11 s (bands at 90 k-points) and 29 s (bands at 309 k-points) on 16 vCPUs (AMD EPYC).", "r²SCAN single point with band energies, 2 runs (12 atoms, 200 k-points): 11 s (bands at 22 k-points) and 13 s (bands at 32 k-points) on 4 vCPUs (AMD EPYC).", "r²SCAN single point with density of states (12 atoms, 75 k-points, 600-point k-mesh for the density of states): 14 s on 4 vCPUs (AMD EPYC).", "r²SCAN+SOC single point with density of states (12 atoms, 75 k-points, 600-point k-mesh for the density of states): 23 s on 16 vCPUs (AMD EPYC).", "r²SCAN+SOC single point with band energies (12 atoms, 75 k-points, bands at 12 k-points): 12 s on 16 vCPUs (AMD EPYC).", "Together these used 34 vCPU-minutes."]}}